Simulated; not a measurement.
{"formula": "ZrB12", "space_group": "Fm-3m", "property": "lattice thermal conductivity", "of": {"temperature_K": 600}, "method": {"name": "the phonons' Boltzmann equation with three-phonon, four-phonon and isotope scattering but none by electrons, and wave-like tunnelling between branches, on forces from r²SCAN", "program": "The DFT code, phono3py 4.13 and FourPhonon 1.3, with our own scripts for the force constants", "known_error": "In our test on six metals, against the lattice's part in published calculations that have the electrons' scattering, three came within 15% and three were about 2 to 4 times too high, and four carbides and nitrides that we checked for their high values were 4 to 9 times too high."}, "notes": ["The conductivity is a mean over directions, for the perfect lattice as it is at 0 K, whether or not that survives to this temperature.", "The force constants were fitted to the forces in 46 randomly displaced supercells, without the long-range forces of Born charges, which need a gap.", "In r²SCAN the crystal has no gap, or one of under 0.1 eV. Heat that electrons carry, which is most of a good metal's, is left out, and so is their scattering of phonons. In our test, InAs, InSb and black phosphorus, whose calculated gaps are under 0.1 eV, came within 13% of their measured conductivities. Cu, TiC and θ-TaN came within 15% of the lattice's part in published calculations that have that scattering, but W was 4 times as high. Al was about 2 to 3.5 times as high as published even without it.", "The strongest bonds set the cubic forces' share, which says little of a loosely held atom.", "The carriers' medians are weighted by the heat that each mode carries, and that of the free path needn't be the product of the other two. These medians follow whichever modes still carry the heat, so more scattering can raise them.", "Branches are counted from the lowest at each wavevector.", "The phonons' mesh has 729 wavevectors, and a listed mode's share of the heat is that of all its equivalent wavevectors together. The modes nearest Γ also stand for the longer waves that the mesh misses, so their shares, and those of the lowest frequencies, depend on the mesh.", "Tunnelling between branches is in the conductivity, and is left out of the shares of the heat and of the medians. Tunnelling isn't calculated again for any figure in grains, with one isotope or without four-phonon scattering.", "The grains' walls are taken to scatter every phonon.", "The heat capacity and the diffusivity too are the vibrations' alone.", "The supercells' electrons are smeared by 0.2 eV, which weakens any anomaly that comes from the Fermi surface.", "Wavevectors q are in the reciprocal axes of the conventional cell."], "values": {"conductivity_W_per_m_K": 7.9, "isotopically_pure_conductivity_W_per_m_K": 8.3, "conductivity_in_100_nm_grains_W_per_m_K": 7.1, "lattice_thermal_diffusivity_mm2_per_s": 1.8, "isochoric_heat_capacity_MJ_per_m3_K": 4.31, "heat_carriers": {"median_free_path_nm": 2.7, "median_speed_km_per_s": 5.8, "median_lifetime_ps": 0.48, "percent_of_heat_capacity_that_carries_half_the_heat": 4.1}, "frequency_below_which_heat_is_carried_cm-1": {"50%": 368, "90%": 656}, "percent_of_heat_by_frequency_cm-1": {"0 to 100": 24, "100 to 200": 6, "200 to 300": 14, "300 to 400": 11, "400 to 500": 15, "500 to 600": 13, "600 to 700": 10, "700 to 800": 2, "over 800": 4}, "percent_of_heat_by_branch": {"1": 12, "2": 12, "3": 6, "4": 0, "5": 5, "6": 3, "7 to 39": 62}, "modes_that_carry_the_most_heat": [{"branch": 1, "at": "q = (1/9, 1/9, 1/9)", "equivalent_wavevectors": 8, "frequency_cm-1": 60, "speed_km_per_s": 6.2, "lifetime_ps": 11, "percent_of_heat": 5.5}, {"branch": 2, "at": "q = (1/9, 1/9, 1/9)", "equivalent_wavevectors": 8, "frequency_cm-1": 60, "speed_km_per_s": 6.2, "lifetime_ps": 11, "percent_of_heat": 5.5}, {"branch": 3, "at": "q = (1/9, 1/9, 1/9)", "equivalent_wavevectors": 8, "frequency_cm-1": 99, "speed_km_per_s": 8.2, "lifetime_ps": 4.3, "percent_of_heat": 3.6}, {"branch": 2, "at": "q = (2/9, 0, 0)", "equivalent_wavevectors": 6, "frequency_cm-1": 79, "speed_km_per_s": 6.6, "lifetime_ps": 8.8, "percent_of_heat": 3.4}, {"branch": 1, "at": "q = (2/9, 0, 0)", "equivalent_wavevectors": 6, "frequency_cm-1": 79, "speed_km_per_s": 6.6, "lifetime_ps": 8.8, "percent_of_heat": 3.4}, {"branch": 3, "at": "q = (2/9, 0, 0)", "equivalent_wavevectors": 6, "frequency_cm-1": 101, "speed_km_per_s": 7.6, "lifetime_ps": 3.8, "percent_of_heat": 2.0}, {"branch": 1, "at": "q = (2/9, 2/9, 0)", "equivalent_wavevectors": 12, "frequency_cm-1": 87, "speed_km_per_s": 5.3, "lifetime_ps": 4.6, "percent_of_heat": 1.9}, {"branch": 9, "at": "q = (1/3, 1/9, 1/9)", "equivalent_wavevectors": 24, "frequency_cm-1": 276, "speed_km_per_s": 10, "lifetime_ps": 0.77, "percent_of_heat": 1.8}], "heat_capacity_weighted_anharmonic_linewidth_percent_of_frequency": 4.0, "cubic_forces_at_classical_thermal_displacements_percent_of_harmonic": 20, "four_phonon_percent_of_heat_carrying_phonons_scattering": 10, "tunnelling_percent_of_conductivity": 18}, "structure": {"cell": {"a": 7.393}, "sites": [["Zr", "4a", 0, 0, 0], ["B", "48i", 0.5, 0.1696, 0.1696]], "relaxed_in": "r²SCAN", "starting_structure": "a measured one from the Crystallography Open Database"}, "ground_state": {"method": "r²SCAN", "program": "dft", "energy_above_hull_meV_per_atom": 17, "magnetic_order": "none"}, "notes_on_the_results": {"notes": ["The conductivity would be 10% higher without four-phonon scattering, and 1% lower in the relaxation-time approximation.", "Our own correction for the longest sound waves, which phono3py's mesh samples poorly, gives 8% of the conductivity.", "A separate calculation of its harmonic spectrum, by frozen waves, found no imaginary mode at its own wavevectors."]}, "run_times": {"this_property": ["Drawing of randomly displaced supercells: 1 s on 4 vCPUs (AMD EPYC).", "r²SCAN single point, 50 runs: from 5 s (39 atoms, 60 k-points) to 29 s (65 atoms, 50 k-points) on 16 vCPUs, summing to 11 min.", "phono3py and FourPhonon, phonon Boltzmann transport with three-phonon scattering and randomly sampled four-phonon processes, after a fit of force constants to given forces (13 atoms, 729 three-phonon q-points): 74 s on 16 vCPUs (AMD EPYC).", "Together these used 3.3 vCPU-hours."]}}